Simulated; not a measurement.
{"film": "amorphous In–Ga oxide (In:Ga = 1:1)", "defect": "one added H", "method": "Plane-wave PAW DFT in VASP 6.6.1, with the potentials In_d, Ga_d_GW, Zn, O and H, at 450 eV, in a periodic amorphous cell of about 72 metal atoms, made self-consistent at the one k-point (¼, ¼, ¼). Each run begins with a rough one in PBEsol, which in a charged cell gives a BRMIX warning, as it starts from neutral atoms. Every run is a single point at a structure that r²SCAN relaxed in our DFT code, in a cell that a learned potential had quenched. A defect's structure is a minimum from a search about one site. It needn't be the lowest there, nor its charge the stable one. The cell has one defect for about 100 O, and a uniform background cancels any charge. Its O are matched to the perfect film's by the least movement, which also names any vacant site, and a distance from the defect is from the nearest of that site and its H. r²SCAN and LAK are meta-GGAs, and HSE06 is a screened hybrid. A quadrupole coupling, as NMR sees it, is C_Q = eQV_zz/h, where V_zz is the largest principal value in size of the electric field gradient at the nucleus, with the atoms at rest and no spin. η is that tensor's asymmetry, from 0 to 1, and near 1 the sign of C_Q means little. Q is 2.85783 for ²H, −25.58 for ¹⁷O, 772 for ¹¹⁵In, 107 for ⁷¹Ga and 122 for ⁶⁷Zn, in mb (Pyykkö, Mol. Phys. 116, 1328, 2018), the last good to 8%. The cores are frozen, so their polarisation is left out. The atoms described are any H, any hydroxyl's O, the nearest metal to any H on metal and, where electrons are trapped, the nearby metal or pair of metals whose spheres gain most s electrons in r²SCAN. Beside an H, those must also match the metals that hold the electrons in our DFT code. If that leaves no O or no metal, the most changed one is added, which is that within 4 Å whose 1s level the defect moves most, up or down. In, Ga and Zn count as bonded to O within 2.65, 2.35 and 2.5 Å, and to H within 2.45, 2.2 and 2.25, and H to O within 1.3.", "film's_making": "The film is modelled by 8 cubic, periodic and stoichiometric cells of 180 atoms, with no surface and no hydrogen of their own. A learned potential cooled each from a melt, at 10 K/ps from 1,900 to 700 K, at no pressure. r²SCAN relaxed the cells to zero pressure, though a cube keeps a shear stress of about 1 GPa, and aged them: it put a vacancy (neutral, and +2) or a proton at each O, or a hydride beside each metal atom, relaxed, undid that and relaxed again, and kept any form that was over 0.04 eV lower with no O–O or metal–metal bond. A wider search can still find lower ones. A sputtered or ALD film isn't made so, and its structure may differ.", "known_errors": "Against PySCF's r²SCAN with all electrons in 11 small molecules, the gradients at In, Ga and Zn were on average 10 to 12% too small with the usual potentials, and 2 to 4% with semicore ones, which free the next s and p shells. With either they were about 4% too small at O, and 3% too large at H. In four cells of amorphous InGaZnO₄, semicore potentials raised In's by 10%, Ga's by 9% and Zn's by 4%. No value here is corrected for that. In five defects' cells with the usual potentials, a cutoff of 600 eV or four k-points moved an element's in r²SCAN by under 1% on average. No larger cell was tried, and no second code has repeated a film.", "lab_check": "Against seven measured couplings of Zn, Ga and O in crystalline oxides and hydroxides, r²SCAN's median miss was 20%, which misses our bar of 15%, LAK's 20% and HSE06's 18%. r²SCAN's were 20 to 26% too small at three Ga, 43% at the one Zn, and up to 17% too large at three O. With semicore potentials, which we tried afterwards, its median miss was 18%. We found none at In or H, or in a film.", "series": "Quadrupole couplings: added H atoms in amorphous In–Ga oxide (In:Ga = 1:1)", "cell": {"name": "cell 7, site 87", "atoms_with_no_defect": "In36 Ga36 O108", "side_Å": 13.26, "film's_density_g/cm³": 6.02}, "charge": "−1", "hydrogen_is": "H on metal", "atoms_within_4_Å_of_the_defect_or_described_below,_by_their_numbers_in_this_cell,_xyz_in_Å": "H 180: 0.00 0.00 0.00; Ga 67: -1.23 -0.92 -0.16; O 99: -0.54 2.29 -0.71; Ga 54: -0.05 2.32 1.10; O 128: 0.03 1.10 2.45; O 82: -1.92 -1.02 1.63; O 76: -0.61 -2.64 -0.40; O 139: 2.08 -1.78 -0.29; O 98: 2.21 1.02 -1.37; Ga 48: 0.71 1.92 -2.00; In 29: -0.08 -1.11 2.65; O 87: 0.66 -0.87 -2.71; Ga 49: 2.20 -0.78 -1.85; O 122: -2.49 -0.69 -1.50; O 159: 1.72 2.84 0.80; O 80: 2.00 -0.98 2.74; Ga 66: 1.12 -3.44 -0.40; O 154: -1.76 3.04 1.48; O 156: -0.42 1.64 -3.45; In 14: 3.49 -1.44 1.16", "about_this_form": ["This form came from a search for H on metal, which usually isn't the lowest at this charge: in r²SCAN a hydroxyl beside a metal–metal bond is often lower.", "The film doesn't go back once this defect is undone, so its changes include a lasting rearrangement."], "nuclei": [{"nucleus": "²H of atom 180", "is": "an H on metal", "neighbours_(and_how_many_O_each_metal_has)": "Ga at 1.54 Å (3 O); nearest O at 2.45 and 2.68 Å", "C_Q_MHz": {"r²SCAN": 0.081, "LAK": 0.084, "HSE06": 0.081}, "η": {"r²SCAN": 0.04, "LAK": 0.05, "HSE06": 0.04}}, {"nucleus": "¹⁷O of atom 99", "is": "the most changed O within 4 Å", "neighbours_(and_how_many_O_each_metal_has)": "Ga at 1.83 Å (4 O), Ga at 1.88 Å (4 O), In at 2.18 Å (6 O)", "from_the_defect_Å": 2.45, "in_the_perfect_film": "Ga at 1.89 Å (4 O), Ga at 1.89 Å (4 O), Ga at 1.98 Å (5 O)", "moved_from_there_Å": 1.46, "in_the_perfect_film_in_r²SCAN": {"C_Q_MHz": 6.02, "η": 0.4}, "C_Q_MHz": {"r²SCAN": 4.43, "LAK": 4.07, "HSE06": 4.63}, "η": {"r²SCAN": 0.57, "LAK": 0.6, "HSE06": 0.56}}, {"nucleus": "⁷¹Ga of atom 67", "is": "the nearest metal to an H on metal", "neighbours": "O at 1.85, 1.85 and 1.92 Å; H at 1.54 Å; nearest metal In at 3.04 Å", "from_the_defect_Å": 1.54, "in_the_perfect_film": "O at 1.84, 1.88, 1.88 and 1.89 Å; nearest metal In at 3.18 Å", "moved_from_there_Å": 0.23, "in_the_perfect_film_in_r²SCAN": {"C_Q_MHz": 15.5, "η": 0.37}, "C_Q_MHz": {"r²SCAN": -24.0, "LAK": -23.9, "HSE06": -24.6}, "η": {"r²SCAN": 0.29, "LAK": 0.29, "HSE06": 0.29}}], "other_atoms_within_4_Å": {"columns": "the atom (and its neighbours), its distance from the defect in Å, C_Q in MHz in the perfect film in r²SCAN, the same here in r²SCAN, LAK and HSE06, and η here in r²SCAN", "rows": ["Ga 54 (4 O) 2.57 14.3 35.1 35.4 35.8 0.21", "O 128 (InGa2) 2.68 3.72 4.17 3.89 4.33 0.43", "O 82 (In2Ga) 2.71 7.25 6.86 6.48 7.07 0.14", "O 76 (Ga3) 2.74 5.06 4.43 4.07 4.66 0.28", "O 139 (InGa2) 2.75 5.57 6.09 5.75 6.26 0.29", "O 98 (InGa2) 2.79 4.94 5.74 5.40 5.96 0.37", "Ga 48 (4 O, was 5 O) 2.86 -28.0 14.3 14.4 14.9 0.79", "In 29 (5 O) 2.88 233 249 245 261 0.80", "O 87 (InGa, was InGa2) 2.92 5.06 4.63 4.30 4.85 0.95", "Ga 49 (4 O) 2.98 10.4 -12.8 -12.8 -13.5 0.85", "O 122 (InGa2) 2.99 5.24 5.37 5.01 5.58 0.69", "O 159 (InGa2) 3.41 4.73 4.68 4.30 4.93 0.49", "O 80 (In3Ga) 3.53 3.91 3.92 3.70 4.05 0.67", "Ga 66 (5 O) 3.64 19.8 20.8 20.8 21.4 0.24", "O 154 (In2Ga) 3.81 5.39 -4.54 -4.30 -4.69 0.82", "O 156 (In2Ga) 3.84 4.77 5.18 4.78 5.45 0.52", "In 14 (5 O) 3.95 180 184 181 190 0.38"]}, "run_times": ["r²SCAN ground state, with core levels and field gradients, in VASP, 2 runs (180 to 181 atoms): 663 to 1,332 s each on 16 vCPUs (AMD EPYC).", "LAK ground state, with core levels and field gradients, in VASP (181 atoms): 879 s on 16 vCPUs (AMD EPYC).", "HSE06 ground state, with core levels and field gradients, in VASP (181 atoms): 4,086 s on 16 vCPUs (AMD EPYC)."]}